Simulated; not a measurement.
{"formula": "C10H18OS4", "space_group": "P2_1", "property": "relaxed structure and formation energy", "method": {"name": "r²SCAN+rVV10", "program": "dft", "known_error": "On molecular and organic crystals with hydrogen in our tests, none with a Hubbard U, it put 14 formation energies 0.1 eV per atom below their measured enthalpies, and made volumes 5% too small, on average. Its competing phases and elements may have used any of our builds. Put on one zero, their energies agreed within 0.13 meV per atom in nine of ten, but about one magnetic run in fifty ended in another state."}, "notes": ["The hull is built from a list of measured and predicted phases of these elements, in the same method. Most of those were relaxed by a learned potential and then loosely by DFT, which in a few left the potential's cell as it was.", "The formation energy leaves out zero-point energy, which matters with so much hydrogen.", "The cohesive energy is relative to free atoms, and not to free molecules.", "An organic compound can lie far above the hull and still keep, since its bonds change only over high barriers.", "The groups are judged by their atoms' distances, and leave out bonds to metals.", "A label such as C1 counts that element's sites, in the structure's order.", "The formation energy is relative to graphite, H₂ molecules, O₂ molecules and orthorhombic S₈.", "Our list of phases has no other structure of this formula, so none was compared.", "In a crystal of molecules, the gap in r²SCAN+rVV10 was typically 35 to 45% narrower than by G₀W₀ in our tests."], "values": {"formation_energy_eV_per_atom": -0.148, "energy_above_hull_meV_per_atom": 105, "cohesive_energy_eV_per_atom": 4.22, "band_gap_eV": 3.2, "gap_is_direct": false, "least_direct_gap_eV": 3.35, "density_g_per_cm3": 1.45, "volume_Å3_per_atom": 9.81, "magnetic_order": "none", "covalent_groups_of_non_metals_per_formula_unit": {"C10H18OS4": 1}, "dimensions_of_bonding": 0, "is_polar": true, "nearest_neighbours_Å": {"C–H": 1.09, "C–O": 1.21, "C–S": 1.8}, "neighbours": {"C1, C3, C4, C5, C6, C7, C8 and C10": "2 H at 1.09 to 1.10 Å (105 to 108° apart), 1 C at 1.51 to 1.52 Å and 1 S at 1.80 to 1.82 Å (C–C–S 112 to 116°)", "C2": "2 H at 1.09 Å (107° apart) and 2 C at 1.52 Å (C–C–C 111°)", "C9": "1 O at 1.21 Å and 2 C at 1.51 and 1.52 Å", "H1, H2, H3, H4, H5, H6, H7, H8, H9, H10, H11, H12, H13, H14, H15, H16, H17 and H18": "1 C at 1.09 to 1.10 Å", "O": "1 C at 1.21 Å", "S1, S2, S3 and S4": "2 C at 1.80 to 1.82 Å (101 to 102° apart)"}, "lowest_mixture_of_other_formulas": [{"formula": "CH4", "space_group": "I-43m", "share_of_atoms": 0.606, "formation_energy_eV_per_atom": -0.258, "structure_is_from": "the Materials Project"}, {"formula": "C", "share_of_atoms": 0.182}, {"formula": "S", "share_of_atoms": 0.121}, {"formula": "H2O", "space_group": "R-3", "share_of_atoms": 0.091, "formation_energy_eV_per_atom": -1.067, "structure_is_from": "the Materials Project"}], "energy_above_that_mixture_meV_per_atom": 105}, "structure": {"cell": {"a": 4.779, "b": 14.931, "c": 9.213, "beta": 99.87}, "sites": [["C", "2a", 0.0094, 0, 0.0288], ["C", "2a", 0.0563, 0.6675, 0.2101], ["C", "2a", 0.1363, 0.6779, 0.058], ["C", "2a", 0.2118, 0.6113, 0.5498], ["C", "2a", 0.2194, 0.7342, 0.3175], ["C", "2a", 0.2964, 0.4754, 0.967], ["C", "2a", 0.3041, 0.3471, 0.1894], ["C", "2a", 0.3653, 0.4088, 0.4485], ["C", "2a", 0.477, 0.4069, 0.3044], ["C", "2a", 0.4887, 0.083, 0.4619], ["H", "2a", 0.0678, 0.9886, 0.9208], ["H", "2a", 0.0536, 0.5692, 0.4823], ["H", "2a", 0.0983, 0.5989, 0.2498], ["H", "2a", 0.0775, 0.3553, 0.1931], ["H", "2a", 0.1528, 0.9598, 0.1078], ["H", "2a", 0.1087, 0.7475, 0.0221], ["H", "2a", 0.1718, 0.179, 0.7972], ["H", "2a", 0.1766, 0.6058, 0.6637], ["H", "2a", 0.1476, 0.4349, 0.4289], ["H", "2a", 0.1611, 0.8026, 0.2815], ["H", "2a", 0.3585, 0.6605, 0.0577], ["H", "2a", 0.3577, 0.2778, 0.2231], ["H", "2a", 0.344, 0.4855, 0.8562], ["H", "2a", 0.3449, 0.3396, 0.4848], ["H", "2a", 0.3343, 0.1232, 0.3886], ["H", "2a", 0.449, 0.7277, 0.3223], ["H", "2a", 0.4449, 0.5158, 0.0431], ["H", "2a", 0.4429, 0.0903, 0.5734], ["O", "2a", 0.3176, 0.9492, 0.7172], ["S", "2a", 0.0895, 0.1153, 0.0847], ["S", "2a", 0.139, 0.7281, 0.5032], ["S", "2a", 0.3774, 0.358, 0.0047], ["S", "2a", 0.415, 0.9677, 0.4042]], "relaxed_in": "r²SCAN+rVV10", "before_relaxation": {"source": "a measured one from the Crystallography Open Database", "space_group": "P2_1", "cell": {"a": 4.879, "b": 15.011, "c": 9.283, "beta": 99.46}, "sites": [["C", "2a", 0.0013, 0, 0.0264], ["C", "2a", 0.0496, 0.6691, 0.2085], ["C", "2a", 0.1343, 0.6777, 0.0584], ["C", "2a", 0.2099, 0.6106, 0.5484], ["C", "2a", 0.2164, 0.7323, 0.3171], ["C", "2a", 0.2995, 0.4759, 0.972], ["C", "2a", 0.3057, 0.3485, 0.1935], ["C", "2a", 0.3666, 0.4084, 0.4515], ["C", "2a", 0.476, 0.4072, 0.3085], ["C", "2a", 0.4945, 0.0823, 0.4605], ["H", "2a", 0.043, 0.9911, 0.9266], ["H", "2a", 0.0798, 0.5726, 0.4819], ["H", "2a", 0.0803, 0.607, 0.2437], ["H", "2a", 0.1065, 0.3619, 0.1919], ["H", "2a", 0.1223, 0.9593, 0.0927], ["H", "2a", 0.1267, 0.7413, 0.03], ["H", "2a", 0.1509, 0.1825, 0.7989], ["H", "2a", 0.1744, 0.6001, 0.649], ["H", "2a", 0.1786, 0.4351, 0.4344], ["H", "2a", 0.1826, 0.794, 0.2809], ["H", "2a", 0.3292, 0.6576, 0.0647], ["H", "2a", 0.3359, 0.2855, 0.2239], ["H", "2a", 0.3456, 0.4906, 0.8748], ["H", "2a", 0.3474, 0.3461, 0.4834], ["H", "2a", 0.3635, 0.1222, 0.3983], ["H", "2a", 0.4165, 0.7195, 0.3206], ["H", "2a", 0.419, 0.5129, 0.0451], ["H", "2a", 0.4619, 0.089, 0.5624], ["O", "2a", 0.3231, 0.9486, 0.713], ["S", "2a", 0.0816, 0.1144, 0.0825], ["S", "2a", 0.1382, 0.7263, 0.5013], ["S", "2a", 0.3791, 0.3597, 0.0106], ["S", "2a", 0.4237, 0.9682, 0.4028]]}}, "measured": ["Measured at 150 K: a = 4.879 Å, b = 15.011 Å, c = 9.283 Å and β = 99.46° (Blake et al., Acta Crystallographica C, 1998; COD 2006984). The relaxed volume is 3.4% smaller. In the measured cell, the relaxed fractional coordinates put every atom but H within 0.06 Å of its measured place, and every H within 0.20 Å. A measured place of H is often rough, above all where it was found with X-rays, which hardly see H and put it too near the atom that it is bonded to."], "notes_on_the_results": {"notes": ["DFT reaches this structure both by itself and after a learned potential has taken the relaxation's first steps. No distortion of lower symmetry was looked for, except any that an order of spins or orbitals brings, so the crystal may be unstable against one.", "The strongest bonds, judged by their lengths, form separate C₁₀H₁₈OS₄ groups, and the shortest contact between those is H–H at 2.33 Å. Between atoms other than H it is C–C at 3.33 Å.", "No moments survive from a start with parallel spins.", "The band gap is indirect, from Γ to a point near k = (0.44, 0, −0.14). The least direct gap lies at a point near k = (0.32, 0, −0.06). Here k is in the reciprocal axes of the conventional cell."]}, "run_times": {"relaxation_and_ground_state": ["The learned potential PET-MAD, first guess at the structure, which DFT may not use (66 atoms): 26 s on 4 vCPUs (Intel Xeon).", "r²SCAN+rVV10 single point, 2 runs (66 atoms, 16 k-points, spin-polarised): 16 to 22 s each on 16 vCPUs (AMD EPYC).", "r²SCAN+rVV10 relaxation, 4 runs (66 atoms): from 22 s (12 k-points, 5 steps) to 48 s (16 k-points, 13 steps) on 16 vCPUs (AMD EPYC), summing to 2.2 min.", "r²SCAN+rVV10 single point with band energies, 3 runs (66 atoms, 16 k-points): from 17 s (bands at 14 k-points) to 49 s (bands at 80 k-points) on 16 vCPUs (AMD EPYC), summing to 92 s.", "Together these used 72 vCPU-minutes."]}}